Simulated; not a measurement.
{"title": "The residual resistivity of TiSi2 (C54) with vacancies on sites of Ti, 2.9 for each 100 of all its sites, which is 9% of its Ti sites", "composition, at.%": {"Ti": 31.4, "Si": 68.6}, "the perfect crystal": "TiSi2 (C54), Fddd (70)", "series": ["The residual resistivity of TiSi2 (C54) with vacancies on sites of Ti", "The residual resistivity of TiSi2 (C54) with defects, about 3 for each 100 of all the crystal's sites", "The residual resistivity of silicides with vacancies on sites of the other element, about 3 for each 100 of all the crystal's sites"], "method": "The Kubo–Greenwood formula, summed by our own script on the levels and velocities of plane-wave PAW DFT in VASP 6.6.1, in r²SCAN, PBEsol and LDA, all on structures that PBEsol relaxed at 400 eV on 2×2×2 k-points. Each method has one self-consistent run on each cell, on 8 other inequivalent k-points, at 400 eV, with a Gaussian smearing of 0.1 eV and the PBE PAW datasets Si and Ti_pv. The runs have no spin, and no moments were tried. A periodic cell conducts perfectly by itself, so each one's conductivity, as a mean over directions, was summed with an added scattering rate η of 0.1 to 0.5 eV (a Lorentzian's half width), and fitted to 1/(ρ + aη) + cη. The result is the cells' mean ρ, and the extrapolation is our own. The atoms are at rest, so it leaves out phonons, as well as grain boundaries, surfaces, spin–orbit coupling and localisation beyond the cell.", "structures found by": "Three supercells of different shapes each had 70 Ti and 140 Si sites. In each, 6 random Ti atoms were taken out. Each cell was shaken and relaxed on the learned potential PET-MAD, and PBEsol then relaxed its atoms and its cell. The disorder is frozen in, and wasn't annealed. We didn't calculate whether the crystal would hold so much, or would hold it in this form, so a real film may instead have other defects, clusters or a second phase.", "our tests": "We compared about 680 of our results with about 3 defects for each 100 sites, in PBEsol, with the dilute limit by another method and program, which they needn't match exactly. In hosts with ample carriers, about 530 defects with no spin gave a median of 0.99 times that limit, with four fifths between 0.78 and 1.22 times, and all between 0.3 and 2.5. Another 70 weak scatterers, whose limit is under 5 µΩ·cm, gave 0.8 to 2.3 times, and 34 that were run with spin 0.2 to 1.9. In semimetals and other hosts with few carriers, 46 gave 0.1 to 3.3 times. That leaves out the cases that we call unresolved and ten whose guests lay in another place, and no larger amount was compared. The functionals share these errors, so their spread is no bound on them.", "lab check": "This method narrowly passed its lab check on crystals. r²SCAN (or PBEsol, for three with moments) was off by a factor of 1.32 on average, where our limit for passing is 1.35, against the measured residual resistivities of 21 crystals with 2 to 26% of vacancies or solutes. It gave 0.6 to 1.3 times the measured value, but 3.5 times for one nitride whose perfect crystal is unstable. It put in the right order all ten pairs that differ only in amount, and whose measured values differ by over 20%. None had interstitials or exchanged atoms, and none was of NiAl, TiN, Ru, Mo, Rh or Ir.", "results": {"r²SCAN": {"the residual resistivity, in µΩ·cm": 75.7, "the same from each cell alone, µΩ·cm": [65.8, 85.5, 75.8], "the same from η of 0.2 to 0.6 eV, µΩ·cm": 78.6, "the same for the perfect crystal, which should give zero, µΩ·cm": 1.1, "states at the Fermi level, per eV and atom": 0.35, "the perfect crystal's states there": 0.36}, "PBEsol": {"the residual resistivity, in µΩ·cm": 77.2, "the same from each cell alone, µΩ·cm": [67.8, 86.6, 77.2], "the same from η of 0.2 to 0.6 eV, µΩ·cm": 80.1, "the same for the perfect crystal, which should give zero, µΩ·cm": 1.4, "states at the Fermi level, per eV and atom": 0.38, "the perfect crystal's states there": 0.39}, "LDA": {"the residual resistivity, in µΩ·cm": 78.0, "the same from each cell alone, µΩ·cm": [68.7, 87.5, 77.9], "the same from η of 0.2 to 0.6 eV, µΩ·cm": 80.9, "the same for the perfect crystal, which should give zero, µΩ·cm": 1.4, "states at the Fermi level, per eV and atom": 0.39, "the perfect crystal's states there": 0.4}}, "the methods' range, as % of their mean": 3, "the resistivity over the number of defects for each 100 of all the sites, µΩ·cm": {"r²SCAN": 26, "PBEsol": 27, "LDA": 27}, "each element's rough share of the states at the Fermi level within the atoms' spheres, in r²SCAN, %": {"Ti": 79, "Si": 21}, "the relaxed cells, in PBEsol": {"density, g/cm³": 4.04, "the perfect crystal's density, g/cm³": 4.18, "swelling over the perfect crystal with as many sites, % by volume (unsure by 0.5 points or more)": -0.7, "the largest principal strain of any cell against the perfect crystal, at equal volumes, % (unsure by up to 2 points)": 0.3, "rms move of the atoms from their sites, Å": 0.06, "shortest and typical distance from an atom of the first element to the nearest of the second, Å": {"Ti–Ti": [3.07, 3.14], "Ti–Si": [2.5, 2.53], "Si–Si": [2.44, 2.51]}}, "the first cell": {"vectors, Å": [[-4.739, -12.249, 4.239], [4.738, 4.091, 12.741], [-11.848, 8.17, 4.251]], "atoms, Å": [["Si", -15.32, -3.45, 10.51], ["Si", -3.54, -8.88, 6.35], ["Si", -14.22, -2.76, 12.72], ["Si", -2.28, -5.5, 8.59], ["Si", -3.56, -3.37, 6.41], ["Si", -3.54, -0.72, 6.34], ["Si", -2.36, -2.76, 8.51], ["Si", -2.37, 2.75, 8.48], ["Si", -1.2, 0.69, 6.35], ["Si", -1.17, 3.37, 6.36], ["Si", 0.0, 1.34, 8.49], ["Si", -4.73, -5.42, 12.74], ["Si", -3.54, -7.48, 10.58], ["Si", -3.53, -4.77, 10.66], ["Si", -2.28, -6.75, 12.63], ["Si", -2.37, -1.33, 12.72], ["Si", -1.18, -3.4, 10.62], ["Si", -1.2, -0.71, 10.6], ["Si", 0.01, -2.77, 12.74], ["Si", 0.08, 2.69, 12.82], ["Si", 1.2, 0.75, 10.62], ["Si", 1.18, 3.38, 10.62], ["Si", 2.31, 1.4, 12.81], ["Si", -2.36, -5.4, 16.97], ["Si", -1.18, -7.44, 14.83], ["Si", -1.16, -4.78, 14.84], ["Si", -4.73, -10.9, 4.2], ["Si", -4.75, -5.38, 4.25], ["Si", 1.2, -3.34, 14.86], ["Si", 1.17, -0.69, 14.87], ["Si", -2.36, -6.86, 4.26], ["Si", -2.45, -1.41, 4.15], ["Si", -1.19, -3.39, 2.16], ["Si", -1.17, -0.68, 2.1], ["Si", -11.85, 5.45, 8.52], ["Si", -4.72, -9.53, 8.47], ["Si", -5.95, 0.7, 6.38], ["Si", -5.93, 3.37, 6.37], ["Si", -4.76, 1.31, 8.49], ["Si", -9.48, -5.4, 12.73], ["Si", -3.56, 4.78, 6.36], ["Si", -8.29, -4.78, 10.61], ["Si", -2.37, 5.42, 8.49], ["Si", -7.14, -1.33, 12.7], ["Si", -5.93, -3.38, 10.61], ["Si", -5.92, -0.72, 10.59], ["Si", -4.76, -2.74, 12.73], ["Si", -4.76, 2.74, 12.75], ["Si", -3.56, 0.69, 10.61], ["Si", -3.56, 3.37, 10.62], ["Si", -2.39, 1.35, 12.73], ["Si", -2.37, 6.83, 12.74], ["Si", -1.17, 4.78, 10.61], ["Si", -5.92, -4.78, 14.86], ["Si", 0.01, 5.42, 12.74], ["Si", -4.74, -1.32, 16.97], ["Si", -3.56, -3.37, 14.87], ["Si", -3.55, -0.67, 14.84], ["Si", -2.36, -2.74, 16.98], ["Si", -7.04, -1.41, 4.33], ["Si", -1.19, 0.73, 14.82], ["Si", -1.21, 3.37, 14.89], ["Si", -4.74, -2.62, 4.26], ["Si", -4.74, 2.77, 4.24], ["Si", -3.56, 0.67, 2.1], ["Si", -8.28, -8.89, 6.36], ["Si", -2.37, 1.32, 4.23], ["Si", -7.11, -5.42, 8.48], ["Si", -5.92, -7.44, 6.36], ["Si", -5.93, -4.76, 6.37], ["Si", -4.72, -6.85, 8.48], ["Si", -4.82, -1.4, 8.4], ["Si", -8.3, 4.83, 6.37], ["Si", -13.12, -4.69, 10.52], ["Si", -7.11, 5.43, 8.49], ["Si", -11.83, -1.31, 12.77], ["Si", -10.7, -3.33, 10.59], ["Si", -10.58, -0.65, 10.71], ["Si", -9.48, -2.75, 12.72], ["Si", -9.49, 2.73, 12.75], ["Si", -8.4, 0.64, 10.72], ["Si", -8.31, 3.37, 10.63], ["Si", -7.11, 1.34, 12.78], ["Si", -7.11, 6.84, 12.75], ["Si", -5.93, 4.78, 10.62], ["Si", -5.92, 7.45, 10.62], ["Si", -4.74, 5.42, 12.75], ["Si", -9.48, -1.3, 16.99], ["Si", -8.31, -3.35, 14.85], ["Si", -8.38, -0.62, 14.76], ["Si", -7.11, -2.74, 16.97], ["Si", -7.04, 2.68, 17.09], ["Si", -5.91, 0.72, 14.88], ["Si", -5.94, 3.38, 14.89], ["Si", -4.83, 1.42, 17.05], ["Si", -9.49, 2.79, 4.25], ["Si", -3.54, 4.78, 14.86], ["Si", -3.56, 7.45, 14.87], ["Si", -7.11, 1.34, 4.25], ["Si", -11.86, -5.36, 8.46], ["Si", -10.66, -7.44, 6.36], ["Si", -10.64, -4.75, 6.36], ["Si", -9.49, -6.81, 8.48], ["Si", -9.59, -1.36, 8.44], ["Si", -8.29, -3.4, 6.35], ["Si", -8.31, -0.69, 6.37], ["Si", -7.02, -2.68, 8.41], ["Si", -7.12, 2.75, 8.5], ["Si", -12.98, 0.73, 10.67], ["Si", -1.21, -4.78, 6.4], ["Si", -11.94, 1.45, 12.9], ["Si", 0.0, -1.32, 8.48], ["Si", -10.66, 4.79, 10.62], ["Si", -10.67, 7.47, 10.61], ["Si", -9.49, 5.41, 12.75], ["Si", 2.38, 2.77, 8.49], ["Si", -8.29, 8.9, 10.61], ["Si", -13.02, -0.68, 14.87], ["Si", -7.11, 9.51, 12.76], ["Si", -0.07, -5.49, 12.64], ["Si", -10.56, 0.63, 14.74], ["Si", -10.67, 3.38, 14.85], ["Si", -9.48, 1.32, 16.99], ["Si", -9.48, 6.87, 17.0], ["Si", -8.31, 4.81, 14.88], ["Si", -8.29, 7.48, 14.88], ["Si", -7.1, 5.39, 17.01], ["Si", -7.11, 10.92, 17.01], ["Si", -5.92, 8.9, 14.88], ["Si", -10.56, -0.62, 19.21], ["Si", -9.49, 5.44, 4.26], ["Si", -14.2, -1.35, 8.5], ["Si", -8.38, 0.63, 19.23], ["Si", -13.01, -0.72, 6.4], ["Si", -11.76, -2.62, 8.36], ["Si", -11.86, 2.76, 8.5], ["Si", -10.64, 0.71, 6.39], ["Si", -10.67, 3.36, 6.38], ["Si", -9.47, 1.33, 8.5], ["Si", -9.46, 6.85, 8.48], ["Ti", -2.36, -8.22, 8.46], ["Ti", -1.18, 2.05, 10.62], ["Ti", -2.4, -0.01, 8.48], ["Ti", -3.54, -6.13, 14.85], ["Ti", 0.03, 4.11, 8.47], ["Ti", -1.19, -2.03, 14.85], ["Ti", -2.38, -4.04, 12.76], ["Ti", 0.0, -0.02, 12.71], ["Ti", -5.9, -10.23, 6.35], ["Ti", 2.39, 4.12, 12.71], ["Ti", -3.55, -6.1, 6.37], ["Ti", -4.74, -8.17, 4.24], ["Ti", -1.21, -2.04, 6.37], ["Ti", -2.4, -4.09, 4.29], ["Ti", 1.19, 2.03, 6.37], ["Ti", -0.01, -0.01, 4.22], ["Ti", -3.55, 6.11, 10.62], ["Ti", -4.74, 4.09, 8.49], ["Ti", -5.96, -1.99, 14.85], ["Ti", -7.11, -4.09, 12.74], ["Ti", -3.54, 2.06, 14.88], ["Ti", -4.76, 0.0, 12.73], ["Ti", -1.18, 6.12, 14.87], ["Ti", -2.35, 4.07, 12.74], ["Ti", -8.28, -6.13, 6.36], ["Ti", -4.74, -4.07, 16.98], ["Ti", -7.11, -4.07, 4.21], ["Ti", -3.56, 2.03, 6.36], ["Ti", -4.74, 0.05, 4.25], ["Ti", -5.9, -6.12, 10.6], ["Ti", -7.11, -8.17, 8.48], ["Ti", -3.57, -2.03, 10.6], ["Ti", -4.7, -4.15, 8.53], ["Ti", -10.67, -2.07, 14.88], ["Ti", -11.85, -4.09, 12.72], ["Ti", -8.29, 2.1, 14.9], ["Ti", -5.93, 6.11, 14.88], ["Ti", -7.12, 4.09, 12.75], ["Ti", -8.28, -2.06, 19.09], ["Ti", -4.74, 8.19, 12.75], ["Ti", -7.13, -0.03, 16.96], ["Ti", -8.3, 2.06, 6.37], ["Ti", -4.71, 4.11, 16.98], ["Ti", -5.94, 6.16, 6.35], ["Ti", -7.12, 4.1, 4.25], ["Ti", -8.29, -2.07, 10.56], ["Ti", -9.45, -4.07, 8.5], ["Ti", -5.96, 2.0, 10.62], ["Ti", -7.16, 0.01, 8.52], ["Ti", 1.18, -2.0, 10.63], ["Ti", 0.01, -4.05, 8.49], ["Ti", -8.27, 10.26, 14.88], ["Ti", -9.48, 8.16, 12.74], ["Ti", -10.66, 2.1, 19.08], ["Ti", -11.82, -0.03, 17.01], ["Ti", -13.04, 2.05, 6.38], ["Ti", -9.48, 4.02, 17.0], ["Ti", -10.69, 6.1, 6.4], ["Ti", -7.14, 8.2, 17.01], ["Ti", -12.99, -1.97, 10.65], ["Ti", -10.68, 2.07, 10.61], ["Ti", -11.85, 0.05, 8.53], ["Ti", -8.29, 6.14, 10.63], ["Ti", -9.48, 4.1, 8.5]]}, "run_times": ["relaxations with the learned potential PET-MAD, and not DFT, 4 runs (204 to 210 atoms): 30 to 46 s each on 4 vCPUs (AMD EPYC, Intel Xeon).", "PBEsol relaxation, in VASP, 4 runs (204 to 210 atoms): 601 to 2,604 s each on 32 vCPUs (AMD EPYC, Intel Xeon).", "r²SCAN single point with optical matrix elements, in VASP, 6 runs (204 to 210 atoms): 2,104 to 2,904 s each on 32 vCPUs (AMD EPYC, Intel Xeon).", "PBEsol single point with optical matrix elements, in VASP, 6 runs (204 to 210 atoms): 1,251 to 2,320 s each on 32 vCPUs (AMD EPYC).", "LDA single point with optical matrix elements, in VASP, 6 runs (204 to 210 atoms): 875 to 2,205 s each on 32 vCPUs (AMD EPYC, Intel Xeon)."]}